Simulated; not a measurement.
{"formula": "Y12Co6Pd", "space_group": "Im-3", "property": "electric field gradients and quadrupole couplings", "method": {"name": "r²SCAN", "program": "dft", "known_error": "In our tests on 74 crystals, none a known magnet or with a U, 83 quadrupole couplings lay typically 10% from the measured ones, but small ones can be far off, and in four salts with nearly degenerate d orbitals Fe's Mössbauer splittings were mostly 1.6 to 3 times too large."}, "notes": ["The gradients are for atoms at rest. Vzz is the tensor's principal value of largest size. A coupling is the size of eQVzz/h, for the isotope's tabulated quadrupole moment Q (Stone, IAEA, INDC(NDS)-0833, 2021).", "The gradients are those of the magnetic state, whose order, uneven filling of the orbitals or slight distortion can give a site a gradient or an asymmetry that the structure's symmetry forbids. Where it makes a site's atoms differ, the largest is given. An NQR line leaves out the hyperfine field of that order, which would split it.", "The remaining notes are on the crystal's structure and ground state.", "r²SCAN puts the magnetic metals Cr, Fe and Co too low in energy beside many of their compounds, so one that has been made can seem unstable, most of all where that element is among its competing phases.", "r²SCAN can give a metal moments that are too large, or that the real one lacks, and can choose the wrong order."], "caution": "Some of these results are doubtful; see the notes after them.", "values": {"sites": {"Y": {"Vzz_1e21_V_per_m2": -4.95, "asymmetry": 0.12}, "Co": {"Vzz_1e21_V_per_m2": 5.38, "asymmetry": 0.63, "Vzz_axis": "along ⟨100⟩ (towards a neighbouring Co)", "isotope": "59Co", "quadrupole_coupling_size_MHz": 54.6, "highest_NQR_line_MHz": 11.2}, "Pd": {"Vzz_1e21_V_per_m2": 0.0}}}, "structure": {"cell": {"a": 9.632}, "sites": [["Y", "24g", 0, 0.1927, 0.2999], ["Co", "12e", 0.1119, 0, 0.5], ["Pd", "2a", 0, 0, 0]], "relaxed_in": "r²SCAN", "starting_structure": "a calculated one from the Alexandria database"}, "ground_state": {"method": "r²SCAN", "program": "dft", "energy_above_hull_meV_per_atom": 62, "magnetic_order": "ferrimagnetic", "kind_of_order_is_decided_in_this_method": false}, "notes_on_the_results": {"notes": ["By Löwdin's projections, Co's d orbitals hold 7.97 electrons, and dxy + dx²−y² − (dxz + dyz)/2 − dz² is +0.18, with z along the axis of Vzz. These counts move charge from anions to cations, so they compare only between sites with like neighbours, and to about 0.03 electron. A positive imbalance makes Vzz more positive, but uneven p orbitals, which aren't counted, often outweigh it.", "At Y, a coarser mesh of k-points may change the gradient by up to a quarter, or by 0.04 × 10²¹ V/m² where it is small.", "The remaining notes are on the crystal's structure and ground state.", "The magnetic order is undecided, since the lowest states are too close to rank with confidence."]}, "run_times": {"this_property": ["r²SCAN single point with electric field gradients, 2 runs (19 atoms, spin-polarised): 31 s (6×6×6 k-mesh) and 93 s (8×8×8 k-mesh) on 16 vCPUs.", "r²SCAN single point (19 atoms, 6×6×6 k-mesh, spin-polarised): 49 s on 16 vCPUs (Intel Xeon).", "Together these used 46 vCPU-minutes."]}}